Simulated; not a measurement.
{"formula": "TiO", "space_group": "Pmm2", "property": "relaxed structure and formation energy", "method": {"name": "r²SCAN+U (U = 1.4 eV on Ti)", "program": "dft", "known_error": "On oxides and halides with a U in our tests, it missed measured formation enthalpies by 0.03 eV per atom and volumes by 1% on average. Its competing phases and elements may have used any of our builds. Put on one zero, their energies agreed within 0.13 meV per atom in nine of ten, but about one magnetic run in fifty ended in another state."}, "notes": ["A learned potential took the relaxation's first steps, and DFT finished it. No distortion of lower symmetry was looked for, except any that an order of spins or orbitals brings, so the crystal may be unstable against one.", "The hull is built from a list of measured and predicted phases of these elements, in the same method. Most of those were relaxed by a learned potential and then loosely by DFT, which in a few left the potential's cell as it was.", "The energies of the metals with a U, and of O₂, F₂ and Cl₂, each have a shift that is fitted to measured formation enthalpies.", "The states at the Fermi level are averaged over about 0.1 eV.", "A label such as Ti1 counts that element's sites, in the structure's order.", "The formation energy is relative to Ti's fitted energy and O₂'s fitted energy.", "r²SCAN+U can choose the wrong magnetic order, or give one to a crystal that really has none.", "A U can give moments to a compound with one d electron that really has none, as it does the metal SrVO₃, and VO₂, whose ions really pair."], "caution": "Some of these results are doubtful; see the notes after them.", "values": {"formation_energy_eV_per_atom": -2.546, "energy_above_hull_meV_per_atom": 75, "band_gap_eV": 0.0, "states_at_fermi_level_per_eV_per_atom": 0.06, "unenhanced_sommerfeld_coefficient_mJ_per_K2_per_mol_of_atoms": 0.14, "density_g_per_cm3": 4.24, "volume_Å3_per_atom": 12.51, "magnetic_order": "antiferromagnetic", "kind_of_order_is_decided_in_this_method": true, "net_moment_μB_per_formula_unit": 0.0, "dimensions_of_bonding": 3, "is_polar": true, "nearest_neighbours_Å": {"Ti–O": 1.95}, "neighbours": {"Ti1": "4 O at 2.05 Å and 10 Ti (4 at 2.96, 2 at 3.00 and 4 at 3.10 Å)", "Ti2": "4 O (1 at 1.95, 1 at 1.96 and 2 at 2.09 Å) and 7 Ti at 2.92 to 3.10 Å", "O1": "4 Ti at 2.09 Å", "O2": "4 Ti (1 at 1.95, 1 at 1.96 and 2 at 2.05 Å)"}, "lowest_mixture_of_other_formulas": [{"formula": "Ti2O3", "space_group": "Immm", "share_of_atoms": 0.833, "formation_energy_eV_per_atom": -3.146, "structure_is_from": "OQMD"}, {"formula": "Ti", "share_of_atoms": 0.167}], "energy_above_that_mixture_meV_per_atom": 75}, "measured": ["Measured on TiO (phase not stated): density 4.93 g/cm³.", "Measured on TiO (cubic, Fm-3m): density 4.93 g/cm³.", "Measured on TiO (phase not stated): density 4.888 g/cm³ (298 K).", "Measured on TiO (phase not stated): formation enthalpy -2.693 eV/atom (298 K).", "Measured on TiO (phase not stated): formation enthalpy -518.4 kJ/mol (298 K).", "Measured on TiO (phase not stated): formation enthalpy -524.17 kJ/mol.", "Measured on TiO (Fm-3m): volume 9.89 Å³/atom (diffraction)."], "structure": {"cell": {"a": 3.003, "b": 6.55, "c": 3.817}, "sites": [["Ti", "1a", 0, 0, 0], ["Ti", "2h", 0.5, 0.2771, 0.4714], ["O", "1b", 0, 0.5, 0.4697], ["O", "2h", 0.5, 0.2121, 0.9695]], "relaxed_in": "r²SCAN+U (U = 1.4 eV on Ti)", "before_relaxation": {"source": "a calculated one from the Open Quantum Materials Database", "space_group": "Pmm2", "cell": {"a": 2.934, "b": 6.267, "c": 3.865}, "sites": [["Ti", "1a", 0, 0, 0], ["Ti", "2h", 0.5, 0.2719, 0.4555], ["O", "1b", 0, 0.5, 0.4495], ["O", "2h", 0.5, 0.2282, 0.9501]]}}, "notes_on_the_results": {"notes": ["Through its 4 O, Ti1 shares edges with 2 Ti, and corners with 8 Ti (Ti–O–Ti 95 to 102°). Through its 4 O, Ti2 shares an edge with 1 Ti, and corners with 10 Ti (Ti–O–Ti 92 to 180°).", "Another structure of this formula, one from the Materials Project in space group P-62m, lies 63 meV per atom below the crystal. That structure has a formation energy of −2.609 eV per atom and 10.5 Å³ per atom, and is listed with 6 atoms in its primitive cell. On its own mesh of k-points, that structure's gap is zero in r²SCAN+U (a full calculation may find another magnetic order, and a gap that differs by about 1 eV). The Materials Project or the COD lists a sample in that space group.", "The lowest calculated mixture of competing phases rests on the fitted energy of Ti, with which that metal's compounds are usually off by 0.1 eV for each of its atoms, and seldom by over 0.3. Alloys and other metal-rich compounds of Ti are left out in r²SCAN+U, and one of them might lower the mixture.", "Occupations of the d shells' natural orbitals, out of 1 for each spin, with U = 1.4 eV on Ti: Ti1, 0.64, 0.29, 0.20, 0.12, 0.11 in both spins; Ti2, majority 0.82, 0.33, 0.29, 0.18, 0.12 and minority 0.24 × 2, 0.13, 0.10 × 2.", "The electrons with a U may settle in several states, and this is the lowest that a search found in this cell. The orbitals with a U have less symmetry than the starting structure, and the atoms were free to follow.", "It has no gap, as the valence and conduction bands overlap, by at least 0.33 eV.", "The crystal comes out as a metal with its U, which suits insulators: a U favours moments, and an order of charges or orbitals that would open a gap can be missed."]}, "run_times": {"relaxation_and_ground_state": ["The learned potential PET-MAD, first guess at the structure, which DFT may not use (6 atoms): 16 s on 4 vCPUs (AMD EPYC).", "r²SCAN+U single point, 25 runs: from 9 s (6 atoms, 384 k-points, light settings) to 53 s (12 atoms, 180 k-points, spin-polarised, light settings) on 4 vCPUs (Intel Xeon), summing to 9.4 min.", "r²SCAN+U single point, 11 runs (12 atoms, spin-polarised, light settings): from 10 s to 23 s (both of those: 189 k-points) on 16 vCPUs, summing to 2.6 min.", "r²SCAN+U search for the lowest filling of the orbitals, 3 runs (spin-polarised, light settings): from 25 s (12 atoms, 16 k-points) to 58 s (6 atoms, 32 k-points) on 4 vCPUs (Intel Xeon), summing to 2.1 min.", "r²SCAN+U relaxation (6 atoms, 504 k-points, 7 steps): 27 s on 4 vCPUs (Intel Xeon).", "r²SCAN+U relaxation, 10 runs (spin-polarised): from 25 s (6 atoms, 504 k-points, 10 steps) to 87 s (12 atoms, 240 k-points, 10 steps) on 16 vCPUs, summing to 7.6 min.", "r²SCAN+U single point, 3 runs (12 atoms, spin-polarised, light settings): from 38 s (45 k-points) to 2.1 min (180 k-points) on 4 vCPUs (Intel Xeon), summing to 4.0 min.", "r²SCAN+U single point with band energies, 4 runs (12 atoms, 600 k-points, spin-polarised): from 19 s (bands at 20 k-points) to 47 s (bands at 256 k-points) on 16 vCPUs, summing to 2.5 min.", "Together these used 4.5 vCPU-hours."]}}